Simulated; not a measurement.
{"material": "amorphous Si₉₅Ca₅ oxynitride with 90% N", "family": "silicate glasses and oxynitrides", "design": {"base": "Si", "second": "Ca", "second_percent": 5, "third": null, "third_percent": 0, "fourth": null, "fourth_percent": 0, "nitrogen": 90}, "nominal_atomic_percent": {"Ca": 2.13, "N": 51.62, "O": 5.74, "Si": 40.51}, "method": "One cell of this glass, which learned potentials quenched from the melt and DFT then relaxed. One cell's values scatter about the glass's. Springs kept the hot anions from pairing. So fast a quench leaves more disorder than a real glass has, and the composition may really crystallise or unmix. VASP then calculated the cells in r²SCAN+rVV10 at one k-point, without spin. A cell counts as relaxed if no force is over 0.15 eV/Å. A learned potential proposes how the ions follow a strain or a field, and directions in which it slides are pinned. That can leave one cell's modulus a fifth too high. The moduli are Voigt's averages, an upper bound. Neighbours are counted within 1.32 times the cation's usual distance to its three nearest anions, and their means are over the cations. The mean bond length averages each kind of bond's median. The formation energy is from the elements' crystals and molecules, whose runs had their own cutoff and k-meshes, with no correction. The electrons' responses are plain r²SCAN's. The spectrum is of independent electrons on a finer mesh, with the empty bands raised by HSE06's shift. Tauc's line is fitted where α is 30,000 to 200,000 per cm, and no gap is given where it ends well below the cells' lowest transitions. The index is at 633 nm, from ε∞ in a finite field, with that spectrum's dispersion.", "check_against_measurements": {"summary": "Against measurements on dense films and bulk glasses of oxides and oxynitrides, this method's mean error, and its root-mean-square error in a change, were: density 1% low and 5% (45 cases); Young's modulus 18% low and 21% (29 cases); index 1% high and 3% (34 cases); dielectric constant κ 3% low and 37% (76 cases); Tauc gap 13% low and 23% (31 cases, and 1 with no value). Over amorphous materials of all sorts, they were 1% high and 2% for 50 bond lengths, and 1% high and 13% for 53 coordination numbers. No formation energy or thermal conductivity was compared.", "properties": {"density": {"bar": "met", "least_change_taken_as_resolved": "12%"}, "Young's modulus": {"bar": "missed, with an error in a change of 21% (23% among films), against a bar of 11% and 64% for predicting no change", "least_change_taken_as_resolved": "26%"}, "refractive index": {"bar": "missed, with an error in a change of 4.1% among films, against a bar of 3.5% and 19% for predicting no change", "least_change_taken_as_resolved": "7%"}, "dielectric constant κ": {"bar": "missed, with an error in a change of 37% (45% among films), against a bar of 15% and 90% for predicting no change", "least_change_taken_as_resolved": "45%"}, "Tauc gap": {"bar": "missed, with an error in a change of 23%, against a bar of 9% and 39% for predicting no change", "least_change_taken_as_resolved": "26%"}, "mean bond length": {"bar": "missed, with an error in a change of 2.7% among films, against a bar of 2% and 22% for predicting no change", "least_change_taken_as_resolved": "4%"}, "mean coordination number": {"bar": "missed, with an error in a change of 13% (15% among films), against a bar of 10% and 69% for predicting no change", "least_change_taken_as_resolved": "17%"}}}, "atoms_in_the_cell": {"Ca": 2, "N": 52, "O": 6, "Si": 41}, "density_g_per_cm3": 3.009, "youngs_modulus_gpa": 224.984, "mean_coordination": 4.116, "mean_bond_length_angstrom": 1.79, "formation_energy_ev_per_atom": -1.269, "static_dielectric_constant": 8.964, "refractive_index": 1.997, "tauc_gap_ev": 4.584, "bulk_modulus_gpa": 157.054, "shear_modulus_gpa": 89.191, "electronic_dielectric_constant": 3.88, "hse06_gap_between_levels_at_gamma_ev": 3.819, "failures": [], "structure_from_the_learned_potential": {"cubic_cell_side_angstrom": 10.439, "positions_angstrom": {"Ca": [[1.582, 4.703, 4.227], [7.532, 8.342, 0.164]], "N": [[8.25, 6.144, 1.434], [5.952, 9.78, 9.647], [7.47, 3.765, 8.697], [0.311, 10.157, 3.958], [8.159, 3.192, 3.005], [3.746, 8.381, 1.967], [3.608, 6.211, 3.751], [9.572, 5.466, 9.503], [9.993, 2.226, 5.188], [2.438, 2.255, 7.738], [0.962, 0.574, 8.898], [2.83, 4.514, 6.217], [1.472, 3.383, 10.116], [7.479, 1.056, 4.46], [7.231, 0.523, 1.473], [1.57, 0.204, 6.16], [1.615, 6.382, 8.496], [3.539, 9.182, 4.693], [5.463, 6.281, 2.125], [8.585, 0.588, 9.349], [5.501, 7.875, 7.708], [6.767, 9.157, 5.517], [0.321, 7.152, 0.321], [6.119, 1.795, 9.836], [10.155, 1.488, 1.834], [6.348, 6.445, 9.895], [9.595, 9.597, 0.456], [3.942, 5.793, 8.58], [2.8, 5.857, 0.831], [4.07, 0.437, 1.091], [1.522, 9.648, 1.414], [9.964, 8.439, 8.418], [10.199, 7.813, 5.543], [6.324, 4.061, 1.045], [5.432, 2.071, 2.727], [3.936, 10.437, 7.849], [2.804, 3.295, 2.205], [10.003, 7.888, 2.688], [10.121, 3.063, 8.012], [5.85, 7.093, 4.83], [3.391, 8.402, 9.727], [2.781, 0.714, 3.283], [10.188, 5.019, 5.894], [9.167, 10.212, 6.387], [6.621, 0.707, 7.213], [5.138, 2.941, 7.28], [8.149, 7.202, 6.725], [3.962, 1.547, 5.642], [7.363, 8.353, 2.69], [8.726, 3.007, 0.262], [7.901, 3.393, 6.062], [0.191, 4.537, 1.775]], "O": [[8.486, 6.189, 4.139], [5.514, 9.952, 3.35], [1.669, 7.562, 3.94], [6.155, 5.419, 7.15], [2.924, 7.154, 6.325], [5.91, 4.382, 3.919]], "Si": [[7.543, 0.117, 5.903], [7.013, 3.169, 10.215], [9.334, 8.505, 6.814], [10.019, 10.021, 9.212], [3.055, 7.526, 4.784], [4.668, 9.068, 8.645], [0.112, 6.861, 9.067], [0.312, 8.427, 4.098], [1.933, 4.159, 1.026], [1.14, 2.497, 8.811], [4.981, 1.216, 7.01], [9.803, 5.75, 0.764], [6.628, 3.822, 7.199], [3.779, 6.634, 2.033], [8.858, 0.721, 0.74], [0.198, 8.532, 1.252], [5.693, 0.54, 0.447], [8.339, 2.543, 4.611], [6.443, 3.494, 2.648], [9.518, 3.14, 1.808], [5.554, 6.282, 8.46], [3.722, 1.925, 2.29], [9.23, 6.342, 5.592], [6.43, 8.519, 4.002], [9.136, 3.864, 9.147], [0.982, 0.44, 2.532], [8.473, 7.135, 2.819], [3.869, 9.635, 3.08], [6.567, 5.755, 0.926], [0.017, 0.56, 5.481], [6.566, 0.808, 3.035], [2.769, 5.817, 7.28], [5.313, 5.881, 3.793], [6.98, 0.63, 8.856], [6.52, 7.658, 6.351], [3.102, 9.363, 0.71], [2.249, 0.565, 7.736], [3.5, 3.078, 6.684], [2.909, 0.323, 5.089], [2.896, 6.602, 9.668], [9.676, 3.518, 6.416]]}}, "structure_relaxed_by_dft": {"cubic_cell_side_angstrom": 10.43, "positions_angstrom": {"Ca": [[1.585, 4.73, 4.218], [7.51, 8.347, 0.22]], "N": [[8.238, 6.14, 1.432], [5.939, 9.768, 9.641], [7.469, 3.752, 8.686], [0.301, 10.151, 3.948], [8.15, 3.181, 2.995], [3.753, 8.369, 1.962], [3.602, 6.203, 3.749], [9.562, 5.457, 9.504], [9.998, 2.229, 5.175], [2.446, 2.265, 7.742], [0.963, 0.586, 8.889], [2.836, 4.513, 6.192], [1.466, 3.398, 10.108], [7.472, 1.062, 4.466], [7.228, 0.505, 1.474], [1.569, 0.214, 6.154], [1.599, 6.371, 8.479], [3.541, 9.177, 4.675], [5.46, 6.254, 2.129], [8.576, 0.6, 9.33], [5.49, 7.867, 7.7], [6.764, 9.14, 5.522], [0.322, 7.152, 0.313], [6.108, 1.791, 9.837], [10.154, 1.491, 1.827], [6.334, 6.453, 9.892], [9.58, 9.594, 0.444], [3.928, 5.785, 8.566], [2.795, 5.85, 0.827], [4.067, 0.412, 1.127], [1.515, 9.643, 1.409], [9.956, 8.436, 8.405], [10.202, 7.81, 5.53], [6.315, 4.049, 1.047], [5.425, 2.056, 2.722], [3.936, 10.427, 7.84], [2.789, 3.296, 2.217], [9.99, 7.876, 2.676], [10.118, 3.059, 8.006], [5.854, 7.072, 4.826], [3.384, 8.385, 9.713], [2.76, 0.723, 3.285], [10.205, 5.018, 5.893], [9.163, 10.209, 6.382], [6.615, 0.704, 7.209], [5.15, 2.942, 7.258], [8.155, 7.195, 6.724], [3.953, 1.548, 5.64], [7.355, 8.35, 2.701], [8.716, 3.0, 0.263], [7.909, 3.403, 6.057], [0.199, 4.537, 1.78]], "O": [[8.49, 6.177, 4.141], [5.519, 9.944, 3.355], [1.675, 7.563, 3.907], [6.152, 5.426, 7.143], [2.892, 7.149, 6.31], [5.895, 4.362, 3.929]], "Si": [[7.536, 0.113, 5.903], [6.999, 3.168, 10.203], [9.338, 8.503, 6.799], [10.005, 10.016, 9.194], [3.051, 7.524, 4.771], [4.66, 9.056, 8.64], [0.097, 6.851, 9.055], [0.314, 8.419, 4.081], [1.931, 4.169, 1.028], [1.146, 2.498, 8.811], [4.978, 1.213, 6.998], [9.799, 5.751, 0.774], [6.632, 3.83, 7.19], [3.779, 6.629, 2.029], [8.852, 0.728, 0.736], [0.188, 8.532, 1.244], [5.689, 0.535, 0.46], [8.336, 2.547, 4.606], [6.431, 3.482, 2.65], [9.515, 3.138, 1.812], [5.538, 6.281, 8.457], [3.715, 1.929, 2.298], [9.239, 6.336, 5.59], [6.42, 8.505, 4.012], [9.133, 3.855, 9.145], [0.987, 0.444, 2.531], [8.465, 7.125, 2.82], [3.875, 9.648, 3.058], [6.558, 5.743, 0.924], [0.019, 0.559, 5.468], [6.576, 0.801, 3.035], [2.75, 5.809, 7.268], [5.3, 5.862, 3.796], [6.967, 0.63, 8.851], [6.519, 7.632, 6.352], [3.087, 9.337, 0.71], [2.254, 0.57, 7.729], [3.505, 3.084, 6.679], [2.909, 0.314, 5.087], [2.88, 6.593, 9.655], [9.685, 3.515, 6.41]]}}, "run_times": ["melt and quench on the learned potential PET-MAD-S 1.6 (with VASP's single points, to correct its pressure), 6 runs (100 to 101 atoms): 6,797 to 10,748 s each on 4 vCPUs (AMD EPYC).", "r²SCAN+rVV10 relaxation in VASP, 6 runs (100 to 101 atoms): 182 to 859 s each on 16 vCPUs (AMD EPYC, Intel Xeon).", "r²SCAN response to a field in VASP, 4 runs (100 to 101 atoms): 557 to 1,115 s each on 16 vCPUs (AMD EPYC, Intel Xeon).", "r²SCAN+rVV10 force constants in VASP, 4 runs (100 to 101 atoms): 381 to 672 s each on 16 vCPUs (AMD EPYC).", "r²SCAN+rVV10 elastic constants in VASP, 6 runs (100 to 101 atoms): 504 to 815 s each on 16 vCPUs (AMD EPYC, Intel Xeon).", "HSE06 levels in VASP, 4 runs (100 to 101 atoms): 92 to 156 s each on 16 vCPUs (AMD EPYC, Intel Xeon).", "r²SCAN optical spectrum in VASP, 4 runs (100 to 101 atoms): 323 to 648 s each on 16 vCPUs (AMD EPYC, Intel Xeon)."]}